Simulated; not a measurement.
{"formula": "BaLaAu2", "space_group": "P2_1/m", "property": "orbital make-up of the electronic states", "method": {"name": "r²SCAN, with Löwdin's projections of the states", "program": "our DFT code", "known_error": "In our tests on 61 crystals, our DFT code and VASP agreed within 0.05 eV on a centre and 1 point on a share nine times in ten, but another choice of orbitals often changes a share by 10 to 60% of itself, and typically moves a centre by 0.1 eV, or by 0.3 for an early metal's d and 0.7 for a metal's p."}, "notes": ["Our DFT code projects the states on free atoms' orbitals, made orthogonal by Löwdin's method, and our own script averages over energy, so counts and shares are approximate.", "A shell's centre is the mean energy of the middle 80% of its filled states, over all its element's atoms, and its marks are the means around their 10% and 90% points. Its count includes its share of the bonds, so a formally empty shell has one too.", "Energies are from the Fermi level, and states are counted down to −12 eV, or −17 for Ba 5p and La 5d. A shell may have gaps between its marks, so its centre is a mean and needn't be a level. Weight in a distant band can pull a mark far out, and the centre too.", "Densities of states are of both spins, and are converged to about 5%, except beside narrow peaks and in dips. Those at the Fermi level are averaged over about 0.1 eV, so beside a steep edge they take in its tail.", "The rest of the states lies in shells that aren't named, such as most elements' outer s, or in no orbital, as between the atoms. Most metals' empty p shells aren't projected on, so their neighbours' counts and shares take in part of that weight.", "The empty d shell of Ba is projected on for the shares, and not for the counts.", "The d shells of Ba and La are wide enough to take in part of the neighbours' states, so their weight in the filled states and at the Fermi level can be too high.", "The f shell of La is empty in the free atom, so its count is mixed in from other states, and its weight in the filled states and at the Fermi level depends much on the projection.", "These states are calculated without spin–orbit coupling, which would split Au 5d and Ba 5p."], "values": {"filled_shells": {"Ba 5p": {"electrons_per_atom": 5.9, "centre_eV": -14.05, "lower_mark_eV": -14.2, "upper_mark_eV": -13.8}, "La 5d": {"electrons_per_atom": 2.4, "centre_eV": -2.16, "lower_mark_eV": -5.4, "upper_mark_eV": -0.2}, "La 4f": {"electrons_per_atom": 0.1, "centre_eV": -2.4, "lower_mark_eV": -5.2, "upper_mark_eV": -0.1}, "Au 5d": {"electrons_per_atom": 9.7, "centre_eV": -4.81, "lower_mark_eV": -5.5, "upper_mark_eV": -4.1}}, "states_at_the_fermi_level_per_eV_per_atom": 0.89, "mean_states_per_eV_per_atom_in_ranges_from_the_fermi_level": {"−1.5 to 0 eV": 0.5, "−0.3 to 0 eV": 0.73, "0 to 0.3 eV": 0.9, "0 to 1.5 eV": 1.17}, "shares_at_the_fermi_level_percent": {"La 5d": 40, "Ba 5d": 27, "La 4f": 4, "Au 5d": 3, "the rest": 26}, "states_at_the_fermi_level_per_eV_per_atom_of_its_element": {"Ba 5d": 0.96, "La 5d": 1.42, "La 4f": 0.15, "Au 5d": 0.052}}, "structure": {"cell": {"a": 6.154, "b": 4.973, "c": 7.911, "beta": 96}, "sites": [["Ba", "2e", 0.1434, 0.25, 0.192], ["La", "2e", 0.3557, 0.25, 0.6807], ["Au", "2e", 0.6254, 0.25, 0.0519], ["Au", "2e", 0.8304, 0.25, 0.5271]], "relaxed_in": "r²SCAN", "starting_structure": "a calculated one from the Open Quantum Materials Database"}, "ground_state": {"method": "r²SCAN", "program": "our DFT code", "energy_above_hull_meV_per_atom": 43, "magnetic_order": "none"}, "notes_on_the_results": {"notes": ["Within 1.5 eV of the Fermi level the density of states, per eV and atom and averaged over about 0.1 eV, is highest (2.31) at the upper end of that range. Within 1.5 eV of the Fermi level it is lowest (0.025) at the lower end of that range.", "The remaining notes are on the crystal's structure and ground state.", "Another structure of this formula, one from OQMD in space group Pmn2_1, lies 20 meV per atom below the crystal."]}, "run_times": {"this_property": ["Our DFT code, r²SCAN single point with density of states, 2 runs (8 atoms, 210 k-points, 1,287-point k-mesh for the density of states): 37 to 42 s each on 16 vCPUs (Intel Xeon).", "Of these, the runs added for the analysis of the shells (methods run: r²SCAN) used 9.9 vCPU-minutes.", "Of these, the runs added for the analysis of the Fermi level (methods run: r²SCAN) used 11 vCPU-minutes.", "A calculation may also rest on runs that weren't added for it."]}}